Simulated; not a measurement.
{"formula": "Sr2Si", "space_group": "Pnma", "property": "point defect", "of": {"defect": "Ba on Sr's site", "site": ["Sr", "4c", 0.0187, 0.25, 0.1739]}, "method": {"name": "HSE06 supercell at one k-point, with the atoms held where r²SCAN left them after a search in PBEsol, and corrected for its size", "program": "VASP 6.6.1, with our DFT code for the band gap and the permittivities, and pydefect 0.10.1 for the correction", "known_error": "This sort of defect wasn't checked systematically, but donors' levels deeper than 0.1 eV were 0.3 eV from measured ones on average, and anion vacancies' 0.5 eV."}, "notes": ["VASP then ran HSE06 on one of the defect's structures and on the perfect cell, with the atoms held. Those are the states that were stable in r²SCAN or might become so, and the hybrid hasn't tested any other charge. The valence-band top is the perfect cell's highest level, moved by r²SCAN's step from its k-point to the true top, and the gap of 0.8 eV is HSE06's by our DFT code.", "An electron that might trap itself beside it wasn't sought. Only the nearest neighbours are listed, so longer bonds may be left out."], "values": {"host_band_gap_eV": 0.82, "stable_charges": [0], "transition_levels": []}, "structure": {"cell": {"a": 8.132, "b": 5.142, "c": 9.58}, "sites": [["Sr", "4c", 0.0187, 0.25, 0.1739], ["Sr", "4c", 0.1506, 0.25, 0.5785], ["Si", "4c", 0.2532, 0.25, 0.8985]], "relaxed_in": "r²SCAN", "starting_structure": "a measured one from the Crystallography Open Database"}, "ground_state": {"method": "r²SCAN", "program": "our DFT code", "energy_above_hull_meV_per_atom": 0, "magnetic_order": "none"}, "notes_on_the_results": {"notes": ["Charges from +2 to −2 were calculated, in a supercell of 48 atoms whose images lie 12.6 Å apart. There, at one mean-value k-point, away from Γ, VASP relaxed 16 defect structures with PBEsol, and then, with r²SCAN, the best at each charge that the defect held. A relaxation stops, often at its first step in the second functional, once it is predicted to gain under 4 meV more in the first or 8 meV in the second, and that gain is counted. One that runs out of steps may have up to 50 meV left. The size correction (after Kumagai and Oba) uses a static permittivity of 22 to 26 by axis. Of two sites it is on the one that is lowest at a charge of 0, by 0.16 eV in PBEsol. Its other charges were started only there, and on another site its levels may differ.", "The defect is neutral at every Fermi level, with no level found in the gap. No positive state was found to be stable in the gap. No negative state was found to be stable in the gap.", "Counting from the valence-band top, the study from r²SCAN's energies, in the same gap, has no level in the gap.", "At a charge of 0, it has 5 Si at 3.34 to 3.83 Å and 6 Sr at 3.74 to 4.00 Å, where Sr had 5 Si at 3.26 to 3.83 Å and 6 Sr at 3.76 to 4.02 Å.", "The remaining notes are on the crystal's structure and ground state.", "At its size, the gap in r²SCAN is typically 20 to 40% too narrow, by our tests, and can be under half the real one."]}, "run_times": {"this_property": ["Our DFT code, r²SCAN single point (12 atoms, 24 k-points): 4 s on 4 vCPUs (Intel Xeon 6975P-C).", "Our DFT code, HSE06 single point with band energies (12 atoms, 54 k-points, bands at 3 k-points): 86 s on 32 vCPUs (AMD EPYC).", "Our DFT code, r²SCAN single point with band energies (12 atoms, 54 k-points, bands at 4 k-points): 6 s on 4 vCPUs (AMD EPYC 9R45).", "Our DFT code, r²SCAN DFPT Γ-point phonons, permittivity and Born charges with their ground state (12 atoms, 108 k-points, further k-points of its own for the field's response): 5.6 min on 4 vCPUs (Intel Xeon 6975P-C).", "pydefect, finite-size charge corrections, 12 runs: 2 to 3 s each on 4 vCPUs (AMD EPYC), summing to 31 s.", "Its runs, timed or not, include those on the perfect crystal, and the semilocal search for the defect's structures."]}}